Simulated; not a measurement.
{"formula": "Y6CuZn5", "space_group": "Cmmm", "property": "optical response and colour of a metal", "method": {"name": "r²SCAN", "program": "dft", "known_error": "In our tests on 21 metals, its reflectance near 633 nm missed the measured one by 4 percentage points in the median, but by 19 to 28 in copper, TiN and AuAl₂, and in an earlier test by 38 in VN."}, "notes": ["The spectrum is that of independent particles, without local fields or spin–orbit coupling. The free electrons' damping isn't calculated, but taken as 0.1 eV. The transitions between bands are smeared by 0.1 eV, and their lifetimes, which would smooth peaks and dips, are left out.", "A reflectance is a flat surface's at normal incidence, and the colour is that of its mirror reflection in daylight. They and ε are means over polarisations. The film is free-standing and has that mean ε, and the sunlight is AM1.5G. The sphere is far smaller than the wavelength, and a value for a range is a mean over photon energy. The dip is the lowest clear local minimum from 390 to 750 nm, and its place is only rough.", "The lowest plasmon is taken as the first energy at which ε₁ rises through zero with an ε₂ under 2, or under 5 if that zero is sharp. The strongest peak of energy loss can lie far higher. Over 8 eV ε₁ often grazes zero, so the plasmon can be many eV wide, and another zero could have counted. Its energy hasn't been tested against measurement."], "values": {"unscreened_plasma_energy_of_free_electrons_eV": 3.74, "least_unscreened_plasma_energy_over_polarisations_eV": 3.52, "polarisation_of_plasmon_and_onset": "along c", "lowest_plasmon_eV": 12.62, "interband_onset_eV": null, "reflectance_percent": {"450 nm": 46, "550 nm": 47, "633 nm": 49, "650 nm": 49}, "permittivity_at_633_nm": {"ε1": 1.8, "ε2": 16}, "dip_in_reflectance": {"wavelength_nm": 390, "reflectance_percent": 44}, "interband_ε2": {"0.5 eV": 24, "0.75 eV": 15, "1 eV": 15, "1.25 eV": 16, "1.5 eV": 17, "2 eV": 16, "3 eV": 12, "5 eV": 4.9}, "colour_CIELAB": {"L*": 74, "a*": 1, "b*": 1, "C*": 1}, "sunlight_absorbed_by_an_opaque_piece_percent": 48, "daylight_through_a_10_nm_film_percent": 30, "width_of_hyperbolic_range_eV": 0.0, "absorption_of_a_small_sphere_in_water_um2_per_um3": {"400 to 700 nm": 17, "700 to 1350 nm": 7.7}, "mean_interband_ε2_from_800_to_2500_nm": 16}, "structure": {"cell": {"a": 5.016, "b": 15.048, "c": 7.105}, "sites": [["Y", "4k", 0, 0, 0.2457], ["Y", "8n", 0, 0.3353, 0.2478], ["Cu", "2b", 0.5, 0, 0], ["Zn", "2c", 0.5, 0, 0.5], ["Zn", "4i", 0, 0.1696, 0], ["Zn", "4j", 0, 0.1681, 0.5]], "relaxed_in": "r²SCAN", "starting_structure": "a guess, made by putting other elements into a known structure and scaling its cell"}, "ground_state": {"method": "r²SCAN", "program": "dft", "energy_above_hull_meV_per_atom": 8, "magnetic_order": "none"}, "notes_on_the_results": {"notes": ["The free electrons' plasma energy is 3.74 eV (3.8 along a, 3.5 along b and 3.9 along c). The plasmon is given for light polarised along c, where the crystal conducts best. That polarisation's ε₁ first rises through zero at 1.12 eV, but with an ε₂ of 17 that is too damped to count as a plasmon. The lowest zero that is sharp, or has little loss, is the plasmon at 12.62 eV.", "Up to 8 eV, the mean ε₂ of the transitions between bands has a local peak of 5.8 at 6.6 eV. For light polarised along c, the ε₂ of the transitions between bands is already over 1 at 0.3 eV, the lowest energy that is looked at, so no onset is given. A clear window, in which it stays under 1 just above the plasmon, is looked for only where the plasmon lies under 5 eV.", "The absorption of a small sphere of it in water has no strong, clear peak between 0.5 and 5 eV, but rises to 109 μm² per μm³ by 5 eV. The sphere's plasmon needs ε₁ near −3.5 and a small ε₂."]}, "run_times": {"this_property": ["r²SCAN single point with independent-particle optics (12 atoms, 216 k-points, 108-point k-mesh for the optics, 180 bands, k·p interpolation between the k-points): 2.9 min on 4 vCPUs (Intel Xeon)."]}}